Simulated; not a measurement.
{"formula": "K2BaCdBr6", "space_group": "R3", "property": "band gap", "method": {"name": "HSE06, without phonons or spin–orbit coupling, but for the values that name the coupling", "program": "dft"}, "notes": ["The change that spin–orbit coupling makes to the gap is from HSE06 made self-consistent with it.", "Coordinates of k are in the reciprocal axes of the conventional cell."], "values": {"band_gap_eV": 4.8, "gap_type": "indirect", "valence_top_at": "zone-boundary point k = (0.5, 0, 0.5)", "conduction_bottom_at": "Γ", "least_direct_gap_eV": 4.86, "least_direct_gap_at": "Γ", "band_gap_with_spin_orbit_eV": 4.67, "valence_top_with_spin_orbit_at": "near k = (0.42, 0.08, 0.46)", "least_direct_gap_with_spin_orbit_eV": 4.72}, "structure": {"cell": {"a": 7.956, "c": 19.975}, "sites": [["K", "3a", 0, 0, 0], ["K", "3a", 0, 0, 0.4959], ["Ba", "3a", 0, 0, 0.2137], ["Cd", "3a", 0, 0, 0.7096], ["Br", "9b", 0.0134, 0.3989, 0.448], ["Br", "9b", 0.0725, 0.6966, 0.2892]], "relaxed_in": "r²SCAN+rVV10", "starting_structure": "a calculated one from the Alexandria database"}, "ground_state": {"method": "r²SCAN+rVV10", "program": "dft", "energy_above_hull_meV_per_atom": 82, "band_gap_eV": 4.16, "magnetic_order": "none"}, "notes_on_the_results": {"on_the_method": {"known_error": "In our tests on ten ionic halides to which it gave 4 to 6 eV, HSE06 was 1.1 to 2.6 eV narrower than the measured band gap."}}, "run_times": {"this_property": ["HSE06 single point with band energies (10 atoms, 16 k-points, bands at 4 k-points): 22 s on 16 vCPUs (Intel Xeon).", "r²SCAN+SOC single point with band energies (10 atoms, 16 k-points, with a search for the band edges over many further k-points): 18 s on 16 vCPUs (Intel Xeon).", "HSE06+SOC single point with band energies (10 atoms, 16 k-points, bands at 2 k-points): 3.5 min on 16 vCPUs (Intel Xeon).", "r²SCAN single point, 2 runs (10 atoms): 13 s (3×3×3 k-mesh) and 29 s (5×5×5 k-mesh) on 4 vCPUs (Intel Xeon).", "r²SCAN single point with band energies, 3 runs (10 atoms, 3×3×3 k-mesh): from 20 s (bands at 15 k-points) to 35 s (bands at 47 k-points) on 4 vCPUs (Intel Xeon), summing to 78 s.", "Together these used 74 vCPU-minutes."]}}